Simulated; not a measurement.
{"series": "Interstitials in monolayer WS₂ under 4% biaxial tension", "what_changes": "what is put in", "about": "These values are gathered from the members' own records, and the series may have further members that aren't given here. A pair of members is compared in the methods that have both. The methods disagree on it if two put it in opposite orders, each by more than any stated margin, and it's otherwise too close to tell if one is within that margin. Signs are counted likewise. A percentage is null where the mean size is within the margin. Agreement between methods doesn't show that they're right.", "quantities": [{"quantity": "the neutral defect's formation energy, with every element from its own phase, in eV", "methods_and_checks": ["Plane-wave DFT, of single defects or pairs in free-standing monolayers, in cells of 72 to 252 sites at Γ, with no spin–orbit coupling. Each charge's lowest shape and spin was searched for, and charged cells are corrected to a lone defect. HSE06, r²SCAN+rVV10 and rev-vdW-DF2 are relaxed on their own lattices. The screened hybrid, whose exact exchange follows the sheet's screening, is a single point on HSE06's structure. X_Y is X on a site of Y, v a vacancy, ad an adatom and i an interstitial. The levels missed their lab check, by about 15% of the gap against 12 that were measured on substrates, and ordered those no better than chance. HSE06's type of doping was right in 24 of 26 cases. No formation energy was checked against a measurement."], "members": [{"member": "H_i", "note": "A carrier spreads over the cell, so this value depends on the cell's size. In r²SCAN+rVV10 it moves by +0.29 eV from Γ to the zone's boundary.", "HSE06": 1.58, "r²SCAN+rVV10": 1.42, "rev-vdW-DF2": 1.42}, {"member": "C_i", "note": "At the charge 0 the same atoms were 0.8 eV lower as another defect, in HSE06, which isn't counted.", "HSE06": 4.21, "r²SCAN+rVV10": 4.11, "rev-vdW-DF2": 3.89}, {"member": "S_i", "note": "At the charge 0 the same atoms were 3.6 eV lower as another defect, in HSE06, which isn't counted.", "HSE06": 4.8, "r²SCAN+rVV10": 4.67, "rev-vdW-DF2": 4.41}, {"member": "Ti_i", "note": "At the charge 0 the same atoms were 0.6 eV lower as another defect, in HSE06, which isn't counted.", "HSE06": 2.54, "r²SCAN+rVV10": 2.61, "rev-vdW-DF2": 2.83}, {"member": "Ni_i", "note": "Its reservoir is a metal that HSE06 suits poorly. At the charge 0 the same atoms were 2.4 eV lower as another defect, in HSE06, which isn't counted.", "HSE06": 3.94, "r²SCAN+rVV10": 4.13, "rev-vdW-DF2": 4.29}, {"member": "W_i", "HSE06": 4.4, "r²SCAN+rVV10": 4.28, "rev-vdW-DF2": 4.14}], "agreement": {"margin": 0.1, "all methods": {"on_each_member's_sign": {"agree": 6, "disagree": 0}, "on_each_pair's_order": {"agree": 13, "disagree": 2}}, "r²SCAN+rVV10 against HSE06": {"on_each_member's_sign": {"agree": 6, "disagree": 0}, "on_each_pair's_order": {"agree": 14, "disagree": 0, "too_close_to_tell": 1}, "mean_difference": -0.0417, "mean_absolute_difference_as_percent_of_the_mean_size": 3.6, "mean_absolute_difference_in_changes_between_members_as_percent_of_their_mean_size": 10.8}, "rev-vdW-DF2 against HSE06": {"on_each_member's_sign": {"agree": 6, "disagree": 0}, "on_each_pair's_order": {"agree": 13, "disagree": 2}, "mean_difference": -0.0817, "mean_absolute_difference_as_percent_of_the_mean_size": 8.2, "mean_absolute_difference_in_changes_between_members_as_percent_of_their_mean_size": 25.6}}}, {"quantity": "the (+1/0) level, in eV above the middle of each method's own gap", "methods_and_checks": ["Plane-wave DFT, of single defects or pairs in free-standing monolayers, in cells of 72 to 252 sites at Γ, with no spin–orbit coupling. Each charge's lowest shape and spin was searched for, and charged cells are corrected to a lone defect. HSE06, r²SCAN+rVV10 and rev-vdW-DF2 are relaxed on their own lattices. The screened hybrid, whose exact exchange follows the sheet's screening, is a single point on HSE06's structure. X_Y is X on a site of Y, v a vacancy, ad an adatom and i an interstitial. The levels missed their lab check, by about 15% of the gap against 12 that were measured on substrates, and ordered those no better than chance. HSE06's type of doping was right in 24 of 26 cases. No formation energy was checked against a measurement."], "members": [{"member": "H_i", "note": "HSE06's gap is 1.38 eV. A carrier spreads over the cell, so this is a shallow, band-like level whose depth is mostly set by the cell's size, above all in the screened hybrid. In r²SCAN+rVV10 it moves by +0.28 eV from Γ to the zone's boundary.", "HSE06": 0.18, "screened hybrid": 0.17, "r²SCAN+rVV10": 0.05, "rev-vdW-DF2": 0.06}, {"member": "C_i", "note": "HSE06's gap is 1.38 eV. At the charge +1 the carrier is lower when spread over the cell in HSE06 and r²SCAN+rVV10, where a higher state that holds it is counted. At the charge +1 the same atoms were 1.0 eV lower as another defect, in r²SCAN+rVV10's rough search, which isn't counted. At the charge 0 the same atoms were 0.8 eV lower as another defect, in HSE06, which isn't counted.", "HSE06": -1.1, "screened hybrid": -1.09, "r²SCAN+rVV10": -1.09, "rev-vdW-DF2": -1.09}, {"member": "S_i", "note": "HSE06's gap is 1.38 eV. At the charge +1 the same atoms were 2.1 eV lower as another defect, in r²SCAN+rVV10's rough search, which isn't counted. At the charge 0 the same atoms were 3.6 eV lower as another defect, in HSE06, which isn't counted. This interstitial is highly metastable, and pushes one of the host's atoms off its site at only some charges. Each form is the lowest that stayed inside the sheet, so its levels and its stable and mid-gap charges may join different centres, and depend on which forms count.", "HSE06": -0.67, "screened hybrid": -0.63, "r²SCAN+rVV10": -0.67, "rev-vdW-DF2": -0.73}, {"member": "Ti_i", "note": "HSE06's gap is 1.38 eV. At the charge +1, r²SCAN+rVV10 has another shape or spin than HSE06, and rev-vdW-DF2 starts from that. At the charge 0 the same atoms were 0.6 eV lower as another defect, in HSE06, which isn't counted.", "HSE06": -0.84, "screened hybrid": -0.78, "r²SCAN+rVV10": -0.76, "rev-vdW-DF2": -0.74}, {"member": "Ni_i", "note": "HSE06's gap is 1.38 eV. At the charge +1 the same atoms were 2.5 eV lower as another defect, in r²SCAN+rVV10's rough search, which isn't counted. At the charge 0 the same atoms were 2.4 eV lower as another defect, in HSE06, which isn't counted.", "HSE06": -0.68, "screened hybrid": -0.65, "r²SCAN+rVV10": -0.65, "rev-vdW-DF2": -0.57}, {"member": "W_i", "note": "HSE06's gap is 1.38 eV.", "HSE06": -0.64, "screened hybrid": -0.63, "r²SCAN+rVV10": -0.63, "rev-vdW-DF2": -0.64}], "agreement": {"margin": 0.1, "all methods": {"on_each_member's_sign": {"agree": 5, "disagree": 0, "too_close_to_tell": 1}, "on_each_pair's_order": {"agree": 10, "disagree": 0, "too_close_to_tell": 5}}, "screened hybrid against HSE06": {"on_each_member's_sign": {"agree": 6, "disagree": 0}, "on_each_pair's_order": {"agree": 12, "disagree": 0, "too_close_to_tell": 3}, "mean_difference": 0.0233, "mean_absolute_difference_as_percent_of_the_mean_size": 3.9, "mean_absolute_difference_in_changes_between_members_as_percent_of_their_mean_size": 6.6}, "r²SCAN+rVV10 against HSE06": {"on_each_member's_sign": {"agree": 5, "disagree": 0, "too_close_to_tell": 1}, "on_each_pair's_order": {"agree": 11, "disagree": 0, "too_close_to_tell": 4}, "mean_difference": 0.0, "mean_absolute_difference_as_percent_of_the_mean_size": 6.3, "mean_absolute_difference_in_changes_between_members_as_percent_of_their_mean_size": 16.3}, "rev-vdW-DF2 against HSE06": {"on_each_member's_sign": {"agree": 5, "disagree": 0, "too_close_to_tell": 1}, "on_each_pair's_order": {"agree": 10, "disagree": 0, "too_close_to_tell": 5}, "mean_difference": 0.00667, "mean_absolute_difference_as_percent_of_the_mean_size": 9.7, "mean_absolute_difference_in_changes_between_members_as_percent_of_their_mean_size": 23.4}}}, {"quantity": "the (0/-1) level, in eV above the middle of each method's own gap", "methods_and_checks": ["Plane-wave DFT, of single defects or pairs in free-standing monolayers, in cells of 72 to 252 sites at Γ, with no spin–orbit coupling. Each charge's lowest shape and spin was searched for, and charged cells are corrected to a lone defect. HSE06, r²SCAN+rVV10 and rev-vdW-DF2 are relaxed on their own lattices. The screened hybrid, whose exact exchange follows the sheet's screening, is a single point on HSE06's structure. X_Y is X on a site of Y, v a vacancy, ad an adatom and i an interstitial. The levels missed their lab check, by about 15% of the gap against 12 that were measured on substrates, and ordered those no better than chance. HSE06's type of doping was right in 24 of 26 cases. No formation energy was checked against a measurement."], "members": [{"member": "H_i", "note": "No such level was found in or near the gap."}, {"member": "C_i", "note": "No such level was found in or near the gap."}, {"member": "S_i", "note": "HSE06's gap is 1.38 eV. At the charge -1 the carrier is lower when spread over the cell in HSE06 and r²SCAN+rVV10, where a higher state that holds it is counted. At the charge 0 the same atoms were 3.6 eV lower as another defect, in HSE06, which isn't counted. At the charge -1 the same atoms were 2.7 eV lower as another defect, in r²SCAN+rVV10's rough search, which isn't counted. In HSE06 the charge -1 is never the lowest (negative U). This interstitial is highly metastable, and pushes one of the host's atoms off its site at only some charges. Each form is the lowest that stayed inside the sheet, so its levels and its stable and mid-gap charges may join different centres, and depend on which forms count.", "HSE06": 1.18, "screened hybrid": 1.13, "r²SCAN+rVV10": 1.02, "rev-vdW-DF2": 1.06}, {"member": "Ti_i", "note": "HSE06's gap is 1.38 eV. At the charge -1, r²SCAN+rVV10 has another shape or spin than HSE06, and rev-vdW-DF2 starts from that. At the charge 0 the same atoms were 0.6 eV lower as another defect, in HSE06, which isn't counted.", "HSE06": 0.78, "screened hybrid": 0.8, "r²SCAN+rVV10": 0.73, "rev-vdW-DF2": 0.57}, {"member": "Ni_i", "note": "HSE06's gap is 1.38 eV. At the charge 0 the same atoms were 2.4 eV lower as another defect, in HSE06, which isn't counted. At the charge -1 the same atoms were 1.7 eV lower as another defect, in r²SCAN+rVV10's rough search, which isn't counted.", "HSE06": 0.5, "screened hybrid": 0.47, "r²SCAN+rVV10": 0.41, "rev-vdW-DF2": 0.37}, {"member": "W_i", "note": "No such level was found in or near the gap."}], "agreement": {"margin": 0.1, "all methods": {"on_each_member's_sign": {"agree": 3, "disagree": 0}, "on_each_pair's_order": {"agree": 3, "disagree": 0}}, "screened hybrid against HSE06": {"on_each_member's_sign": {"agree": 3, "disagree": 0}, "on_each_pair's_order": {"agree": 3, "disagree": 0}, "mean_difference": -0.02, "mean_absolute_difference_as_percent_of_the_mean_size": 4.1, "mean_absolute_difference_in_changes_between_members_as_percent_of_their_mean_size": 10.3}, "r²SCAN+rVV10 against HSE06": {"on_each_member's_sign": {"agree": 3, "disagree": 0}, "on_each_pair's_order": {"agree": 3, "disagree": 0}, "mean_difference": -0.1, "mean_absolute_difference_as_percent_of_the_mean_size": 12.2, "mean_absolute_difference_in_changes_between_members_as_percent_of_their_mean_size": 16.2}, "rev-vdW-DF2 against HSE06": {"on_each_member's_sign": {"agree": 3, "disagree": 0}, "on_each_pair's_order": {"agree": 3, "disagree": 0}, "mean_difference": -0.153, "mean_absolute_difference_as_percent_of_the_mean_size": 18.7, "mean_absolute_difference_in_changes_between_members_as_percent_of_their_mean_size": 13.2}}}]}